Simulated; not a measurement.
{"material": "amorphous Dy₀.₇Ta₀.₃O₁.₃₁N₀.₃₃ on 4H-SiC", "family": "amorphous insulators on GaN and silicon carbide", "design": {"channel": "4H-SiC", "host": "Dy", "guest": "Ta", "share": 0.3, "nitrogen": 0.2}, "what": "one cell of amorphous Dy₀.₇Ta₀.₃O₁.₃₁N₀.₃₃", "formula": "Dy26Ta11N11O50", "method": "Quenched from the melt with the learned potential PET-MAD, which also gave the vibrations, and relaxed with its cell in r²SCAN (our DFT code). The gap with vibrations is from one snapshot, so its difference from the gap at rest is noisy. A gap is at Γ. It passes over one filled level for every 20 anions, and up to as many empty ones that are spread over fewer than ten atoms. The optical permittivity is from r²SCAN in VASP.", "check_against_measurements": {"summary": "Barriers for holes were compared with 18 photoemission values from three groups, mostly of simple oxides on GaN. A change of insulator within one group's values was 0.63 eV off, against 1.03 eV for predicting no change, but among the metal oxides alone it was hardly better than predicting no change. Barriers for electrons failed the same check (1.6 eV off, no better than no change), and oxynitrides, the interface's own dipole and the other properties are unchecked.", "properties": {"barrier for holes": {"bar": "missed, with an error in a change of 0.63 eV, where 0.5 was allowed and predicting no change gives 1.03", "least_change_taken_as_resolved": "0.65 eV"}}, "failed": {"barrier for electrons": "an error in a change of 1.63 eV, against a bar of 0.50 and 1.60 for predicting no change"}}, "known_limit": "Against 12 measured cases on GaN and SiC, ten of this method's conduction edges were within about 0.8 eV, as often high as low. MgO's was about 3 eV too low, and that of an oxide of Al and Ti 1.5 eV too high. So a change in the barrier for electrons between insulators was no better than predicting none. Where our DFT code holds a lanthanide's 4f shell in the core, it uses pslibrary's PAW files with an added f projector. That projector was set by agreement with VASP, so a repeat in VASP isn't wholly independent.", "caveats": ["The learned potential treated Dy as Y. DFT has Dy with its 4f shell in the core, so the edges leave out any 4f levels.", "By our own rule, a cell is partly crystallised if its cations' strongest Bragg peak is over half a perfect crystal's. Glassy ones have 0.15 to 0.4 of it, and some lie between.", "The hybrid's gaps of these glasses can miss those of real films by about 2 eV either way. Silica's is 9.9 eV against a measured 8.9 (Afanas'ev and Stesmans, 2000), and MgO's barriers on GaN are 2.3 eV for holes and 0.1 for electrons, against a measured 1.2 and 2.8 (Supardan and colleagues, 2019)."], "quench_ps": 13.8, "partly_crystallised": true, "density_g_cm3": 8.488, "optical_permittivity_zz": 4.355, "gap_ev": {"r2scan": 3.516, "hse06": 4.372, "dielectric_dependent_pbe0": 4.949, "dielectric_dependent_pbe0_with_vibrations": 4.54}, "cations": {"Dy": {"anions_around": 6.692, "median_bond_angstrom": 2.318}, "Ta": {"anions_around": 5.182, "median_bond_angstrom": 1.944}}, "largest_force_left_ev_angstrom": 0.05, "structure_from_learned_potential": {"lattice_angstrom": [[11.233, 0.0, 0.0], [0.0, 11.233, 0.0], [0.0, 0.0, 11.233]], "sites_fractional": [["Dy", 0.0887, 0.8634, 0.8937], ["Dy", 0.2269, 0.8496, 0.376], ["Dy", 0.4159, 0.5721, 0.401], ["Ta", 0.4598, 0.4921, 0.725], ["Ta", 0.0898, 0.1181, 0.3671], ["O", 0.4031, 0.5063, 0.1686], ["O", 0.7913, 0.905, 0.3313], ["Dy", 0.1945, 0.0048, 0.6428], ["O", 0.0701, 0.6653, 0.867], ["O", 0.3685, 0.936, 0.537], ["N", 0.0594, 0.9438, 0.2928], ["N", 0.2283, 0.098, 0.4576], ["O", 0.9685, 0.5137, 0.5384], ["Dy", 0.4808, 0.3138, 0.1926], ["O", 0.489, 0.5926, 0.5901], ["O", 0.6064, 0.4603, 0.7974], ["O", 0.7296, 0.176, 0.3989], ["O", 0.87, 0.6059, 0.1355], ["Ta", 0.2774, 0.6069, 0.1413], ["N", 0.8704, 0.1983, 0.6868], ["Ta", 0.0051, 0.9979, 0.1437], ["O", 0.434, 0.3517, 0.6353], ["Dy", 0.779, 0.7769, 0.0987], ["O", 0.5585, 0.7016, 0.3604], ["Dy", 0.5837, 0.2878, 0.4883], ["O", 0.9392, 0.8735, 0.0429], ["Dy", 0.1345, 0.3267, 0.0916], ["Dy", 0.2964, 0.0813, 0.1009], ["O", 0.2694, 0.5967, 0.701], ["O", 0.7791, 0.9674, 0.8256], ["O", 0.583, 0.1579, 0.7811], ["O", 0.6414, 0.4294, 0.1083], ["N", 0.3658, 0.4544, 0.8682], ["O", 0.6026, 0.6885, 0.1266], ["N", 0.3517, 0.9825, 0.2773], ["Ta", 0.7227, 0.0529, 0.2721], ["Dy", 0.5806, 0.5641, 0.9813], ["O", 0.4916, 0.6843, 0.825], ["O", 0.1888, 0.208, 0.9438], ["O", 0.4254, 0.2239, 0.3873], ["Dy", 0.6895, 0.7928, 0.7792], ["O", 0.9463, 0.3619, 0.0346], ["O", 0.3006, 0.2706, 0.1691], ["O", 0.3956, 0.9019, 0.0536], ["Dy", 0.9325, 0.5436, 0.9554], ["Dy", 0.5006, 0.8446, 0.218], ["Dy", 0.7941, 0.2945, 0.1322], ["Dy", 0.256, 0.2983, 0.5105], ["O", 0.571, 0.9679, 0.3644], ["N", 0.5338, 0.9254, 0.851], ["Dy", 0.683, 0.5532, 0.272], ["O", 0.8344, 0.404, 0.3094], ["O", 0.7503, 0.6729, 0.9287], ["O", 0.1006, 0.1502, 0.188], ["O", 0.4441, 0.1695, 0.9973], ["O", 0.1845, 0.2547, 0.6866], ["Dy", 0.7277, 0.2947, 0.7896], ["Dy", 0.6155, 0.0765, 0.9809], ["Ta", 0.4194, 0.0506, 0.4144], ["N", 0.8643, 0.0986, 0.1856], ["O", 0.6227, 0.1711, 0.1812], ["O", 0.1166, 0.4394, 0.8973], ["O", 0.132, 0.5236, 0.1593], ["O", 0.5723, 0.8681, 0.6287], ["Dy", 0.6819, 0.7997, 0.4725], ["Ta", 0.5109, 0.0271, 0.702], ["Dy", 0.8831, 0.2724, 0.4761], ["Ta", 0.4027, 0.8243, 0.9054], ["O", 0.8629, 0.4615, 0.7857], ["N", 0.7558, 0.671, 0.6322], ["O", 0.8327, 0.9086, 0.5877], ["O", 0.7442, 0.2197, 0.9579], ["N", 0.2936, 0.67, 0.9858], ["O", 0.1427, 0.9759, 0.0382], ["O", 0.0758, 0.6979, 0.3728], ["O", 0.3225, 0.724, 0.2481], ["O", 0.0709, 0.2861, 0.4023], ["Dy", 0.0463, 0.243, 0.8094], ["Dy", 0.1443, 0.6204, 0.5386], ["Dy", 0.3974, 0.764, 0.6375], ["Ta", 0.8273, 0.5244, 0.6311], ["N", 0.0357, 0.0171, 0.7704], ["O", 0.3071, 0.71, 0.4827], ["O", 0.8163, 0.6712, 0.3711], ["O", 0.5505, 0.4291, 0.3552], ["N", 0.2791, 0.8569, 0.7969], ["O", 0.248, 0.479, 0.4542], ["Dy", 0.9506, 0.8482, 0.436], ["Dy", 0.35, 0.2459, 0.8429], ["O", 0.7342, 0.3918, 0.5738], ["Dy", 0.9637, 0.556, 0.2997], ["O", 0.5435, 0.1061, 0.5531], ["Ta", 0.879, 0.0261, 0.7039], ["Ta", 0.2224, 0.5646, 0.8604], ["O", 0.3575, 0.0854, 0.7286], ["O", 0.1154, 0.848, 0.5518], ["O", 0.9674, 0.0824, 0.4755], ["O", 0.6588, 0.9412, 0.1314]]}, "structure_after_r2scan": {"lattice_angstrom": [[11.306, 0.147, -0.055], [0.147, 11.039, -0.008], [-0.055, -0.008, 11.24]], "sites_fractional": [["Dy", 0.0879, 0.8647, 0.8909], ["Dy", 0.2307, 0.8509, 0.3761], ["Dy", 0.4177, 0.5743, 0.4075], ["Ta", 0.4558, 0.4938, 0.7311], ["Ta", 0.0922, 0.1251, 0.3616], ["O", 0.4115, 0.5047, 0.1392], ["O", 0.7903, 0.8891, 0.3142], ["Dy", 0.1929, 0.0121, 0.6409], ["O", 0.0631, 0.6665, 0.8588], ["O", 0.3632, 0.9331, 0.5273], ["N", 0.065, 0.9468, 0.2902], ["N", 0.2296, 0.1033, 0.4537], ["O", 0.9746, 0.5095, 0.5427], ["Dy", 0.479, 0.3126, 0.1936], ["O", 0.4885, 0.5923, 0.5936], ["O", 0.6018, 0.4588, 0.8054], ["O", 0.7272, 0.172, 0.4015], ["O", 0.8759, 0.6025, 0.1452], ["Ta", 0.2801, 0.6066, 0.1386], ["N", 0.8667, 0.1991, 0.6827], ["Ta", 0.0049, 0.9984, 0.1417], ["O", 0.4301, 0.3513, 0.6394], ["Dy", 0.7826, 0.7768, 0.1112], ["O", 0.5613, 0.6998, 0.3666], ["Dy", 0.5827, 0.2876, 0.4935], ["O", 0.941, 0.8693, 0.0446], ["Dy", 0.1352, 0.3296, 0.0857], ["Dy", 0.2939, 0.0809, 0.098], ["O", 0.272, 0.5982, 0.7025], ["O", 0.7753, 0.9648, 0.8112], ["O", 0.5836, 0.1647, 0.7831], ["O", 0.6461, 0.4253, 0.1135], ["N", 0.3611, 0.4546, 0.8712], ["O", 0.6088, 0.6849, 0.1356], ["N", 0.3549, 0.984, 0.2747], ["Ta", 0.7196, 0.0504, 0.2722], ["Dy", 0.576, 0.5595, 0.993], ["O", 0.489, 0.6836, 0.8286], ["O", 0.1893, 0.2059, 0.9404], ["O", 0.4244, 0.2282, 0.3897], ["Dy", 0.6843, 0.7866, 0.7893], ["O", 0.9456, 0.3624, 0.0326], ["O", 0.2982, 0.2699, 0.1725], ["O", 0.393, 0.8987, 0.0555], ["Dy", 0.9291, 0.5475, 0.9561], ["Dy", 0.5038, 0.8416, 0.2198], ["Dy", 0.7987, 0.2923, 0.1323], ["Dy", 0.2563, 0.302, 0.5113], ["O", 0.5741, 0.9687, 0.3633], ["N", 0.529, 0.9277, 0.8546], ["Dy", 0.6869, 0.5488, 0.2794], ["O", 0.8347, 0.3975, 0.3118], ["O", 0.7497, 0.668, 0.9385], ["O", 0.0947, 0.1553, 0.1823], ["O", 0.4414, 0.1725, 0.999], ["O", 0.1801, 0.2483, 0.6839], ["Dy", 0.7289, 0.2974, 0.7937], ["Dy", 0.6131, 0.0792, 0.9839], ["Ta", 0.4179, 0.0518, 0.4131], ["N", 0.8609, 0.0946, 0.1876], ["O", 0.6231, 0.1702, 0.1799], ["O", 0.1151, 0.4386, 0.895], ["O", 0.1382, 0.5239, 0.1593], ["O", 0.573, 0.8668, 0.6316], ["Dy", 0.6884, 0.7968, 0.4773], ["Ta", 0.5184, 0.0304, 0.705], ["Dy", 0.8807, 0.2728, 0.4732], ["Ta", 0.3987, 0.8258, 0.905], ["O", 0.8667, 0.4566, 0.7856], ["N", 0.7619, 0.6751, 0.6406], ["O", 0.834, 0.9163, 0.5705], ["O", 0.7462, 0.2167, 0.9593], ["N", 0.2821, 0.6773, 0.9845], ["O", 0.1398, 0.9781, 0.0352], ["O", 0.0765, 0.6966, 0.3717], ["O", 0.3294, 0.717, 0.2528], ["O", 0.0679, 0.2953, 0.3967], ["Dy", 0.0421, 0.2452, 0.8071], ["Dy", 0.1431, 0.6267, 0.5424], ["Dy", 0.3985, 0.7686, 0.6385], ["Ta", 0.832, 0.5242, 0.6312], ["N", 0.0327, 0.0202, 0.7682], ["O", 0.3052, 0.7101, 0.488], ["O", 0.8198, 0.6587, 0.3844], ["O", 0.5494, 0.4265, 0.3545], ["N", 0.277, 0.8633, 0.7948], ["O", 0.2472, 0.4835, 0.4518], ["Dy", 0.9541, 0.8508, 0.4274], ["Dy", 0.3468, 0.2456, 0.8403], ["O", 0.7336, 0.3977, 0.571], ["Dy", 0.9704, 0.5453, 0.3069], ["O", 0.5421, 0.1034, 0.5516], ["Ta", 0.8784, 0.0257, 0.6953], ["Ta", 0.2171, 0.5666, 0.8596], ["O", 0.363, 0.0857, 0.7205], ["O", 0.1157, 0.8514, 0.5493], ["O", 0.974, 0.0866, 0.4718], ["O", 0.6535, 0.9404, 0.1289]]}, "run_times": ["r²SCAN and HSE06 on the channel's crystal in our DFT code (8 atoms): 8 s on 16 vCPUs (Intel Xeon).", "melt, quench and vibrations of the glass with PET-MAD, 6 runs (98 atoms): 1,190 to 1,310 s each on 4 vCPUs (Intel Xeon).", "r²SCAN relaxation of the glass in our DFT code, 6 runs (98 atoms): 149 to 1,296 s each on 16 vCPUs (Intel Xeon).", "levels of the glass in our DFT code, once with HSE06 and twice with dielectric-dependent PBE0, 6 runs (98 atoms): 346 to 467 s each on 16 vCPUs (Intel Xeon).", "melt and quench of the insulator on the channel with PET-MAD, 10 runs (274 atoms): 552 to 1,794 s each on 16 vCPUs (AMD EPYC, Intel Xeon).", "r²SCAN relaxation of the stack in our DFT code, 10 runs (370 atoms): 168 to 828 s each on 16 vCPUs (Intel Xeon)."]}